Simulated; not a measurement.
{"what": "The passage of one Zn atom through monolayer 1H-WS₂ with one S vacancy in the upper face.", "series": ["Metals through monolayer 1H-WS₂ with one S vacancy in the upper face (the metal changes)", "Zn through openings in monolayer 1H-WS₂ (the opening changes)", "Zn through sheets with one chalcogen vacancy in the upper face (the sheet changes)"], "method": "Plane-wave PAW DFT in our DFT code, with a smooth cutoff about 360 eV, Gaussian smearing of 0.01 eV, a dipole correction and a search for lower electronic states at each minimum and top. Structures, and every value that names no other method, are from r²SCAN+rVV10 on Γ alone, at its own lattice constant. The values of HSE06+rVV10, rev-vdW-DF2, RPBE are single points at those structures, and not their own minima or saddles. HSE06's rVV10 has our DFT code's own fitted damping. RPBE has no dispersion. Each value under energies includes the change that r²SCAN+rVV10 gave on a Γ-centred 3×3 k-mesh. The periodic cell is neutral, with one guest, and the sheet free-standing, with no substrate, metal film or field. Energies are static, with no zero-point or thermal terms, and with collinear spin and no spin–orbit coupling.", "search": "The learned potential PET-MAD-S 1.6 proposed the structures: it dropped the atom on up to ten spots of each face (or of one, where they're alike) and put it at 16 random places in the sheet, all within 2.4 Å of the defect's middle, and relaxed 14 ways through, of which 3 had their minima relaxed in DFT. The minima and tops given here were then relaxed in r²SCAN+rVV10, with every atom free and the cell fixed, the tops by a climbing elastic band. The atom was also dropped into the widest channel in r²SCAN+rVV10 itself. The path is the lowest over all those hops, which may be joined through copies by symmetry. Hops that looked far lower than the highest weren't climbed. No path was tried on which the atom stays behind in place of one of the sheet's, so a lower route may exist.", "lab_check": "The barriers are unchecked, as we found no measured one for a metal's passage through a known opening. Against related measurements, mostly on supported sheets or bulk crystals, r²SCAN+rVV10 missed two of our marks. Taking a top under the free atom's energy plus 0.3 eV as passable, it gave 4 of 5 reported outcomes (3 of them inferred with DFT's help), but not the only one that was blocked, Au at bilayer silica. For K on graphene it gave a binding 46% (0.46 eV) stronger, and a height just over 7% lower, than those on graphite, against marks of 25% and 7%. It met our marks on 6 bond lengths in graphene's holes (1.2% off on average; 4 are EXAFS fits of N-doped carbon powders) and on adatoms' sites and magnetism (5 of 6 right, but not Co's site).", "known_errors": "The search can miss a lower path or minimum. A second one, with other random starts and twice the effort, moved 5 of 58 random cases' barriers by over 0.1 eV: one down by 0.4 eV (53%), and four up by 8 to 14%. Another learned potential led DFT to a barrier over 0.1 eV lower in 2 of 27 (by 4 to 5%), and to such a deeper minimum in 1 of 28 (by 7% of its binding). Cells about twice as large moved 10 barriers by 0.05 eV on average (1.5% of their mean, but 45% of the smallest), and their binding energies by up to 7%, though the cases that depend most on the k-mesh weren't among them. In 4 cases VASP, on the same structures, differed by up to 0.02 eV in the barrier (at most 8%) and up to 0.13 eV in the binding energy (29% of that one).", "definitions": "A minimum counts if the guest has pulled none of the sheet's atoms from its place and lies within 3.2 Å of the defect's axis, or else only where no other was found. A landing is the lowest such one that an atom dropped from that side relaxed into, which can lie within the sheet, or at which the proposed paths stopped at over 2.1 Å from the middle on that side, if the way from there has the same top. A barrier is the path's top over that landing, so it leaves out the energy to get away again afterwards. The binding energy is the free atom's and the empty sheet's, less that of the deepest minimum that counts, which needn't lie on the path. A height is over the sheet's middle plane, as that lies about the atom. The solid metal is hcp Zn.", "empty_sheet": {"cell": "W27S53", "unstrained_lattice_constant_A": 3.17, "faces_are_alike": false, "widest_straight_channel_radius_to_the_nuclei_A": 1.76, "cell_moment_muB": {"r²SCAN+rVV10": 0.0, "HSE06+rVV10": 0.0, "rev-vdW-DF2": 0.0, "RPBE": 0.0}, "highest_filled_and_lowest_empty_level_from_the_upper_vacuum_eV": {"r²SCAN+rVV10": [-5.93, -4.42], "HSE06+rVV10": [-6.2, -4.24]}, "about": "This is the lowest form that was found from starts near the plain cut. One whose atoms have hopped to other sites could be lower.", "largest_move_as_the_opening_relaxed_A": 0.14}, "free_atom_moment_muB": {"r²SCAN+rVV10": 0.0, "HSE06+rVV10": 0.0, "rev-vdW-DF2": 0.0, "RPBE": 0.0}, "energies": {"barrier_from_above_eV": {"r²SCAN+rVV10": 5.6, "HSE06+rVV10": 5.84, "rev-vdW-DF2": 5.62, "RPBE": 5.6}, "barrier_from_below_eV": {"r²SCAN+rVV10": 5.16, "HSE06+rVV10": 5.27, "rev-vdW-DF2": 5.72, "RPBE": 5.97}, "binding_energy_eV": {"r²SCAN+rVV10": 0.61, "HSE06+rVV10": 0.77, "rev-vdW-DF2": 0.05, "RPBE": -0.51}, "top_over_the_free_atom_eV": {"r²SCAN+rVV10": 4.99, "HSE06+rVV10": 5.08, "rev-vdW-DF2": 5.58, "RPBE": 6.1}, "deepest_minimum_over_the_solid_metal_eV": {"r²SCAN+rVV10": 1.08}, "top_over_the_solid_metal_eV": {"r²SCAN+rVV10": 6.68}, "deepest_minimum_over_an_adatom_on_the_perfect_sheet_eV": {"r²SCAN+rVV10": -0.44, "HSE06+rVV10": -0.57, "rev-vdW-DF2": 0.1, "RPBE": 0.38}, "top_over_an_adatom_on_the_perfect_sheet_eV": {"r²SCAN+rVV10": 5.16, "HSE06+rVV10": 5.27, "rev-vdW-DF2": 5.72, "RPBE": 5.97}}, "agreement": {"barrier_from_above": "The 4 functionals span 0.24 eV (4% of r²SCAN+rVV10's value), and agree on the sign.", "binding_energy": "The 4 functionals span 1.28 eV (210% of r²SCAN+rVV10's value), and differ in sign.", "top_over_the_free_atom": "The 4 functionals span 1.11 eV (22% of r²SCAN+rVV10's value), and agree on the sign."}, "rates": {"about": "log₁₀ of the passages a second of an atom at the upper landing, by Arrhenius's law with an assumed, and not calculated, attempt frequency of 10¹³ per second. It leaves out getting away on the far side, and the atom's leaving by easier ways.", "at_100_C": {"r²SCAN+rVV10": -62.6, "HSE06+rVV10": -65.9, "rev-vdW-DF2": -62.9, "RPBE": -62.6, "spread_in_decades": 3.2}, "at_400_C": {"r²SCAN+rVV10": -28.9, "HSE06+rVV10": -30.7, "rev-vdW-DF2": -29.1, "RPBE": -28.9, "spread_in_decades": 1.8}}, "landing_from_above": {"height_A": 1.79, "nearest_neighbours_A": {"W": [2.61, 2.61, 2.61]}, "guest_hirshfeld_moment_muB": 0.22, "guest_bader_charge_e": 0.33, "largest_move_of_a_sheet_atom_A": 0.14, "cell_moment_muB": {"r²SCAN+rVV10": 2.0, "HSE06+rVV10": 2.0, "rev-vdW-DF2": 2.0, "RPBE": 2.0}, "highest_filled_and_lowest_empty_level_from_the_upper_vacuum_eV": {"r²SCAN+rVV10": [-5.23, -4.49], "HSE06+rVV10": [-5.53, -4.3]}}, "landing_from_below": {"height_A": -4.4, "nearest_neighbours_A": {"S": [3.35, 3.35, 3.4]}, "guest_hirshfeld_moment_muB": 0.0, "guest_bader_charge_e": 0.07, "largest_move_of_a_sheet_atom_A": 0.01, "cell_moment_muB": {"r²SCAN+rVV10": 0.0, "HSE06+rVV10": 0.0, "rev-vdW-DF2": 0.0, "RPBE": 0.0}, "highest_filled_and_lowest_empty_level_from_the_upper_vacuum_eV": {"r²SCAN+rVV10": [-5.78, -4.43], "HSE06+rVV10": [-5.95, -4.24]}}, "top_of_the_path": {"height_A": -1.64, "nearest_neighbours_A": {"S": [2.09, 2.44, 2.44], "W": [2.43]}, "guest_hirshfeld_moment_muB": 0.09, "guest_bader_charge_e": 0.63, "sheet_bonds_opened": ["S–W from 2.38 to 4.34 Å"], "sheet_bonds_made": ["S–W from 4.02 to 2.76 Å"], "largest_move_of_a_sheet_atom_A": 1.19, "cell_moment_muB": {"r²SCAN+rVV10": 2.0, "HSE06+rVV10": 2.0, "rev-vdW-DF2": 2.0, "RPBE": 2.0}, "highest_filled_and_lowest_empty_level_from_the_upper_vacuum_eV": {"r²SCAN+rVV10": [-5.32, -4.87], "HSE06+rVV10": [-5.61, -4.79]}, "energy_of_bending_the_sheet_alone_eV": 6.91}, "path": {"about": "From above to below, in r²SCAN+rVV10, without the finer mesh. Energies count from the landing from above, and the images' include the smearing's entropy.", "steps": [{"minimum_eV": 0.0, "height_A": 1.79, "nearest_neighbours_A": {"W": [2.61, 2.61, 2.61]}}, {"hop": "climbed", "top_eV": 5.53, "images_height_A": [1.79, 1.34, 0.71, -0.58, -1.64, -2.29, -3.21, -4.48, -4.52], "images_eV": [0.0, 2.82, 4.62, 5.12, 5.53, 3.11, 1.0, 0.45, 0.46], "images_cell_moment_muB": [2.0, 0.0, 0.0, 0.0, 2.0, 0.0, 0.0, 0.0, 0.0]}, {"minimum_eV": 0.46, "height_A": -4.52, "nearest_neighbours_A": {"S": [3.46, 3.46, 3.51]}}, {"hop": "not climbed, as it looked far lower than the highest"}, {"minimum_eV": 0.45, "height_A": -4.4, "nearest_neighbours_A": {"S": [3.35, 3.35, 3.4]}}], "crosses_this_far_from_the_axis_A": 1.1, "higher_paths_tops_eV": [6.08]}, "structures": {"about": "Cartesian positions in Å, from r²SCAN+rVV10, of the guest and of 24 of the sheet's atoms about its way.", "cell": [[14.265, 8.236, 0.0], [-14.265, 8.236, 0.0], [0.0, 0.0, 17.0]], "empty": ["W 3.14 -1.81 -0.03", "W 1.51 0.87 -0.09", "S 3.07 0.00 1.52", "S 3.16 0.02 -1.60", "W 4.73 0.92 0.00", "W -1.51 0.87 -0.09", "S 0.00 0.00 -1.70", "S -1.54 2.66 1.52", "S -1.60 2.73 -1.60", "W 0.00 3.63 -0.03", "S 1.54 2.66 1.52", "S 1.60 2.73 -1.60", "W 3.16 3.64 0.00", "S 4.74 2.74 1.58", "S 4.76 2.75 -1.55", "W -3.14 -1.81 -0.03", "S -1.54 -2.66 1.52", "S -1.56 -2.75 -1.60", "W 1.57 -4.56 0.00", "W 0.00 -1.75 -0.09", "S 1.54 -2.66 1.52", "S 1.56 -2.75 -1.60", "S -3.07 0.00 1.52", "S -3.16 0.02 -1.60"], "landing_from_above": ["Zn 0.00 0.00 1.77", "W 3.16 -1.82 -0.01", "W 1.62 0.93 -0.05", "S 3.14 0.00 1.55", "S 3.19 0.00 -1.60", "W 4.76 0.91 0.00", "W -1.62 0.93 -0.06", "S 0.00 0.00 -1.56", "S -1.57 2.72 1.55", "S -1.59 2.77 -1.60", "W 0.00 3.65 -0.01", "S 1.57 2.72 1.55", "S 1.59 2.77 -1.59", "W 3.17 3.66 0.00", "S 4.75 2.74 1.56", "S 4.76 2.75 -1.56", "W -3.16 -1.82 -0.01", "S -1.57 -2.72 1.55", "S -1.60 -2.76 -1.59", "W 1.59 -4.57 0.00", "W 0.00 -1.87 -0.05", "S 1.57 -2.72 1.56", "S 1.60 -2.76 -1.59", "S -3.14 0.00 1.55", "S -3.19 0.00 -1.60"], "landing_from_below": ["Zn 1.71 0.99 -4.46", "W 3.14 -1.81 -0.03", "W 1.52 0.88 -0.10", "S 3.07 0.00 1.52", "S 3.17 0.02 -1.60", "W 4.73 0.92 0.00", "W -1.51 0.88 -0.09", "S 0.00 0.00 -1.71", "S -1.54 2.66 1.52", "S -1.60 2.73 -1.60", "W 0.00 3.63 -0.03", "S 1.54 2.66 1.52", "S 1.60 2.73 -1.60", "W 3.16 3.64 0.00", "S 4.74 2.74 1.57", "S 4.76 2.75 -1.55", "W -3.14 -1.81 -0.03", "S -1.53 -2.66 1.52", "S -1.56 -2.75 -1.60", "W 1.57 -4.56 0.01", "W 0.00 -1.75 -0.09", "S 1.54 -2.66 1.52", "S 1.56 -2.75 -1.60", "S -3.07 0.00 1.52", "S -3.16 0.02 -1.60"], "top_of_the_path": ["Zn 1.14 0.66 -1.79", "W 3.20 -1.89 -0.04", "W 2.54 1.47 0.02", "S 3.25 -0.11 1.62", "S 3.43 -0.15 -1.66", "W 4.98 0.69 0.09", "W -1.63 0.73 -0.33", "S -0.60 -0.35 -2.37", "S -1.51 2.49 1.39", "S -1.58 2.75 -1.66", "W -0.04 3.71 -0.04", "S 1.53 2.87 1.62", "S 1.59 3.05 -1.66", "W 3.09 3.96 0.09", "S 4.68 2.70 1.59", "S 4.59 2.65 -1.40", "W -3.24 -1.87 -0.14", "S -1.59 -2.62 1.40", "S -1.71 -2.90 -1.72", "W 1.55 -4.52 -0.02", "W -0.18 -1.77 -0.33", "S 1.40 -2.55 1.39", "S 1.59 -2.75 -1.66", "S -3.07 -0.06 1.40", "S -3.37 -0.03 -1.72"]}, "run_times": ["relaxation with r²SCAN+rVV10 in our DFT code (3 atoms): 5 s on 8 vCPUs (AMD EPYC).", "starting structures, relaxed by the learned potential PET-MAD-S 1.6 (80 atoms): 53 s on 4 vCPUs (AMD EPYC).", "r²SCAN+rVV10 relaxations in our DFT code, with searches for lower electronic states, 20 runs (80 to 81 atoms): 63 to 235 s each on 16 vCPUs (AMD EPYC).", "a search for resting places and paths, by the learned potential PET-MAD-S 1.6 (81 atoms): 782 s on 8 vCPUs (Intel Xeon).", "r²SCAN+rVV10 climbing elastic band in our DFT code, with a search for lower electronic states at its top, 2 runs (81 atoms): 980 to 2,939 s each on 16 vCPUs (AMD EPYC).", "single points in our DFT code, with searches for lower electronic states, by r²SCAN+rVV10, rev-vdW-DF2, RPBE, 5 runs (1 to 81 atoms): 23 to 521 s each on 16 vCPUs (AMD EPYC).", "HSE06+rVV10 single point in our DFT code, started from r²SCAN+rVV10's, with searches for lower electronic states, 5 runs (1 to 81 atoms): 18 to 38 s each on one H200.", "single points in our DFT code, with searches for lower electronic states, by r²SCAN+rVV10 (80 atoms): 320 s on 16 vCPUs (AMD EPYC).", "r²SCAN+rVV10 relaxation of the solid metal in our DFT code (2 atoms): 17 s on 8 vCPUs (AMD EPYC)."]}